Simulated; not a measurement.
{"formula": "TiTaC2", "space_group": "P4/mmm", "property": "relaxed structure and formation energy", "method": {"name": "r²SCAN", "program": "dft", "known_error": "On alloys and other crystals with few anions or none in our tests, it missed measured formation enthalpies by 0.05 eV per atom and volumes by 1.5% on average. Its competing phases and elements may have used one too. Put on one zero, their energies agreed within 0.13 meV per atom in nine of ten, but about one magnetic run in fifty ended in another state."}, "notes": ["A learned potential took the relaxation's first steps, and DFT finished it. No distortion of lower symmetry was looked for, except any that an order of spins or orbitals brings, so the crystal may be unstable against one.", "The values with spin–orbit coupling rest on a further run, with no atom moved. All the others leave it out.", "The hull is built from a list of measured and predicted phases of these elements, in the same method. Most of those were relaxed by a learned potential and then loosely by DFT, which in a few left the potential's cell as it was.", "In our tests the cohesive energies of 22 transition metals missed by 0.4 eV per atom on average, and a compound carries its elements' errors in proportion.", "The states at the Fermi level are averaged over about 0.1 eV.", "A label such as C1 counts that element's sites, in the structure's order.", "The formation energy is relative to ω-Ti (lower in r²SCAN than its usual form), bcc Ta and graphite."], "structure": {"cell": {"a": 3.115, "c": 4.391}, "sites": [["Ti", "1a", 0, 0, 0], ["Ta", "1d", 0.5, 0.5, 0.5], ["C", "1b", 0, 0, 0.5], ["C", "1c", 0.5, 0.5, 0]], "relaxed_in": "r²SCAN", "before_relaxation": {"source": "an ordered model of a disordered alloy, made by putting other elements into a structure from the Materials Project or the Crystallography Open Database and relaxing it with the learned potential PET-OMat", "space_group": "P4/mmm", "cell": {"a": 3.123, "c": 4.408}, "sites": [["Ti", "1a", 0, 0, 0], ["Ta", "1d", 0.5, 0.5, 0.5], ["C", "1b", 0, 0, 0.5], ["C", "1c", 0.5, 0.5, 0]]}}, "values": {"formation_energy_eV_per_atom": -0.904, "energy_above_hull_meV_per_atom": 0, "cohesive_energy_eV_per_atom": 7.87, "band_gap_eV": 0.0, "states_at_fermi_level_per_eV_per_atom": 0.29, "unenhanced_sommerfeld_coefficient_mJ_per_K2_per_mol_of_atoms": 0.67, "density_g_per_cm3": 9.85, "volume_Å3_per_atom": 10.65, "magnetic_order": "none", "formation_energy_with_spin_orbit_eV_per_atom": -0.901, "band_gap_with_spin_orbit_eV": 0.0, "states_at_fermi_level_with_spin_orbit_per_eV_per_atom": 0.29, "dimensions_of_bonding": 3, "is_polar": false, "nearest_neighbours_Å": {"Ta–C": 2.2, "Ti–C": 2.2}, "neighbours": {"Ti": "6 C at 2.20 Å, 8 Ta at 3.11 Å and 4 Ti at 3.12 Å [TiC₆ octahedron]", "Ta": "6 C at 2.20 Å, 8 Ti at 3.11 Å and 4 Ta at 3.12 Å [TaC₆ octahedron]", "C1": "2 Ti at 2.20 Å and 4 Ta at 2.20 Å", "C2": "2 Ta at 2.20 Å and 4 Ti at 2.20 Å"}, "lowest_mixture_of_other_formulas": [{"formula": "Ti2Ta3C5", "space_group": "C2/m", "share_of_atoms": 0.5, "formation_energy_eV_per_atom": -0.872, "structure_is_from": "our own calculations"}, {"formula": "Ti3Ta2C5", "space_group": "C2/m", "share_of_atoms": 0.5, "formation_energy_eV_per_atom": -0.934, "structure_is_from": "our own calculations"}], "energy_above_that_mixture_meV_per_atom": -1}, "notes_on_the_results": {"notes": ["Through its 6 C, Ti shares edges with 4 Ti and 8 Ta, and corners with 6 Ti (Ti–C–Ti 180°). Through its 6 C, Ta shares edges with 8 Ti and 4 Ta, and corners with 6 Ta (Ta–C–Ta 180°).", "Another structure of this formula, one from our own calculations in space group I4_1/amd, lies 2 meV per atom below the crystal, which counts as a tie, and has nearly the same volume.", "No lower state came from starting with parallel spins."]}, "run_times": {"relaxation_and_ground_state": ["The learned potential PET-MAD, first guess at the structure, which DFT may not use (4 atoms): 10 s on 4 vCPUs (Intel Xeon).", "r²SCAN single point, 4 runs (4 atoms): from 4 s (192 k-points, spin-polarised) to 7 s (720 k-points, spin-polarised, light settings) on 4 vCPUs (AMD EPYC), summing to 22 s.", "r²SCAN relaxation (4 atoms, 864 k-points, 6 steps): 7 s on 4 vCPUs (AMD EPYC).", "r²SCAN relaxation (4 atoms, 4,840 k-points, 6 steps): 8 s on 16 vCPUs (AMD EPYC).", "r²SCAN single point with band energies (4 atoms, 972 k-points, bands at 414 k-points): 7 s on 4 vCPUs (AMD EPYC).", "r²SCAN single point with density of states (4 atoms, 4,000 k-points): 9 s on 4 vCPUs (AMD EPYC).", "r²SCAN+SOC single point with density of states (4 atoms, 4,000 k-points): 7 s on 16 vCPUs (AMD EPYC).", "Together these used 7.7 vCPU-minutes."]}}